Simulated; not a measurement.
{"formula": "AgInO2", "space_group": "R-3m", "property": "point defect", "of": {"defect": "In on Ag's site"}, "method": {"name": "r²SCAN supercell at one k-point, searched from several starting structures in PBEsol, relaxed in VASP, given its energies by single points in our DFT code, corrected for its size, and set against HSE06's band edges", "program": "VASP 6.6.1 for the supercells' structures, with our DFT code for their energies, our DFT code for the band edges and the permittivity, and pydefect 0.10.1 for the correction", "known_error": "This sort of defect wasn't checked systematically, but donors' levels deeper than 0.1 eV were 0.4 eV from measured ones on average, and anion vacancies' 0.6 eV; formation energies were 0.5 eV off for Schottky and Frenkel pairs, nearly all in halides, and a like calculation of neutral oxygen vacancies was 0.8 eV off. All those tests but the oxygen vacancies' had VASP's energies for the supercells, and not our DFT code's. The cells weren't relaxed again in our DFT code, which would usually change the energies only slightly. A capture's relaxation and emission peak are more sensitive to that."}, "notes": ["Charges from +2 to 0 were calculated, in a supercell of 64 atoms whose images lie 9.9 Å apart. There, at one k-point, VASP relaxed six defect structures with PBEsol, and then, with r²SCAN, the best at each charge that the defect held. A relaxation stops, often at its first step in the second functional, once it is predicted to gain under 4 meV more in the first or 8 meV in the second, and that gain is counted. One that runs out of steps may have up to 50 meV left. The size correction (after Kumagai and Oba) uses a static permittivity of 7.4 to 9.0 by axis.", "The remaining notes are on the crystal's structure and ground state.", "r²SCAN puts Cu's and Ag's filled d levels too high, so such a compound's gap is typically 0.8 to 1.5 eV too narrow, and can close."], "caution": "Some of these results are doubtful; see the notes after them.", "values": {"host_band_gap_eV": 1.62, "stable_charges": [2, 1, 0], "further_charges_may_be_stable": true, "transition_levels": [{"charges": "+2/+1", "above_valence_band_eV": 0.68, "below_conduction_band_eV": 0.94}, {"charges": "+1/0", "above_valence_band_eV": 1.19, "below_conduction_band_eV": 0.43}], "formation_energy_with_fermi_level_at_valence_band_top_eV": {"+2": 1.09, "+1": 1.77, "0": 2.96}, "formation_energy_with_fermi_level_in_mid_gap_eV": 2.58, "growth_for_these_energies": {"chemical_potentials_from_elements_at_0_K_eV": {"In": -3.59, "Ag": 0.0}, "in_equilibrium_with": ["elemental Ag", "solid In₂O₃ from the Materials Project"]}, "unpaired_electrons": {"+2": 0, "+1": 1, "0": 0}, "capture_of_a_carrier": {"charge_before": 2, "captures": "electron", "zero_phonon_line_eV": 0.94, "relaxation_energy_eV": 0.24, "mean_phonon_energy_meV": 57, "huang_rhys_factor": null, "classical_barrier_to_nonradiative_capture_eV": null, "emission_peak_if_radiative_eV": 0.7, "emission_width_at_300_K_eV": 0.31}}, "structure": {"cell": {"a": 3.284, "c": 18.951}, "sites": [["Ag", "3a", 0, 0, 0], ["In", "3b", 0, 0, 0.5], ["O", "6c", 0, 0, 0.11]], "relaxed_in": "r²SCAN", "starting_structure": "a measured one from the Crystallography Open Database"}, "ground_state": {"method": "r²SCAN", "program": "our DFT code", "energy_above_hull_meV_per_atom": 0, "magnetic_order": "none"}, "notes_on_the_results": {"notes": ["Aligned by the mean electrostatic potential, HSE06's valence-band top lies 0.66 eV below r²SCAN's, and its conduction-band bottom 0.23 eV above r²SCAN's, whose gap is 0.73 eV with the supercell's settings. Unless it is said below, a deep level stays put while those edges move, so its depth changes by that edge's shift.", "The formation energies and levels are from single points in our DFT code with r²SCAN, at the same k-point, on the structures that VASP relaxed: the perfect cell's and the defect's at charges of +2, +1 and 0. The elements' energies are our DFT code's too, as the chemical potentials are. The structures, the spins, the orbitals that decide which states count and the relaxation that follows a capture are VASP's. So are r²SCAN's own gap and band edges above.", "At a charge of +2, it has 2 O at 2.04 Å, where Ag had 2 O at 2.08 Å, and lies 0.7 Å off the site. At a charge of +1, with one unpaired electron and 48% of the atoms' spin on one In, one Ag and two O, it has 2 O at 2.12 Å, where Ag had 2 O at 2.08 Å, and lies 0.7 Å off the site. At a charge of 0, it has 2 O at 2.19 Å, where Ag had 2 O at 2.08 Å, and lies 0.7 Å off the site.", "By these energies the crystal can't form from O₂ at 1000 K and 1 bar (−1.10 eV for O), so the growth that needs the least of that gas is taken, whether or not it is the best.", "At a charge of +2 the defect can capture an electron from the conduction-band bottom, which frees 0.94 eV. The atoms then move, by 1.2 amu^½ Å in mass-weighted distance, and give 0.24 eV to phonons, so the emission peaks at 0.70 eV. Of that relaxation, 0.14 eV is the correction for the cell's size, mostly for the ions' polarisation beyond it. The motion and its forces are only those within the cell. By the forces that set off that motion, the phonons' mean energy is 57 meV. That makes the band 0.28 eV wide at half its height in the cold, and 0.31 eV at 300 K. The classical barrier to capture and the Huang–Rhys factor are too sensitive to the small forces that were left on the initial structure to be given. Any error in HSE06's gap passes into these energies. Stiff modes rule the phonons' mean energy, so a Huang–Rhys factor made from it would be a lower bound. In our tests in GaN, this method's emission peaks were 0.15 to 0.9 eV too low.", "No run was made at a negative charge, since the search stops where PBEsol shows no level of the defect's own for more electrons, so such a state isn't ruled out.", "Places off the site weren't searched at a charge of +2, and so small an ion may lie lower at one. Only the nearest neighbours are listed, so longer bonds may be left out."]}, "run_times": {"this_property": ["Our DFT code, r²SCAN single point, 5 runs: from 3 s (4 atoms, 196 k-points) to 97 s (64 atoms, 1 k-point, spin-polarised, charged cell) on 4 vCPUs, summing to 3.8 min.", "Our DFT code, HSE06 single point with band energies (4 atoms, 256 k-points, bands at 3 k-points): 82 s on 16 vCPUs (Intel Xeon).", "Our DFT code, r²SCAN single point with band energies (4 atoms, 432 k-points, bands at 4 k-points): 4 s on 4 vCPUs (Intel Xeon).", "Our DFT code, r²SCAN DFPT Γ-point phonons, permittivity and Born charges with their ground state (4 atoms, 256 k-points, 256-point k-mesh for the field's response in a reduced basis): 5.4 min on 4 vCPUs (Intel Xeon).", "pydefect, finite-size charge corrections, 7 runs: 2 s each on 4 vCPUs (AMD EPYC), summing to 14 s.", "Its runs, timed or not, include those on the perfect crystal, and any on an element, but not those behind its hull of competing phases."]}}